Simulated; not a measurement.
{"formula": "La2CuSn", "space_group": "P2_1/m", "property": "plasma frequency and Fermi velocity", "method": {"name": "r²SCAN", "program": "The DFT code and BoltzTraP2 26.3.1", "known_error": "In our tests on 28 metals, its plasma frequencies missed the measured ones by 13% in the median and were mostly too high, most of all in the magnets Fe and FeSn, at 1.7 and 2.6 times the measured."}, "notes": ["BoltzTraP2 interpolated the bands from 670 irreducible k-points. The sums over the Fermi surface are at 300 K, without spin–orbit coupling. The plasma frequency is Drude's, unscreened. All electrons are taken to have one mean free path λ, which isn't calculated. Correlations that make electrons heavier are left out.", "These are the figures of the magnetic order that is given, and can change much with that order.", "The remaining notes are on the crystal's structure and ground state.", "r²SCAN can give a metal moments that are too large, or that the real one lacks, and can choose the wrong order."], "caution": "The crystal's structure or ground state is in some doubt; see the notes after the results.", "structure": {"cell": {"a": 6.502, "b": 4.452, "c": 8.574, "beta": 109.82}, "sites": [["La", "2e", 0.2077, 0.25, 0.4028], ["La", "2e", 0.2128, 0.25, 0.9483], ["Cu", "2e", 0.6165, 0.25, 0.7788], ["Sn", "2e", 0.6554, 0.25, 0.2926]], "relaxed_in": "r²SCAN", "starting_structure": "a calculated one from the Alexandria database"}, "values": {"plasma_frequency_eV": 1.78, "rms_fermi_velocity_1e5_m_per_s": 2.54, "resistivity_times_mean_free_path_1e-16_ohm_m2": 41.8, "lowest_plasma_frequency_eV": 1.52, "highest_plasma_frequency_eV": 1.93, "resistivity_times_mean_free_path_along_best_axis_1e-16_ohm_m2": 36.1, "resistivity_times_mean_free_path_along_worst_axis_1e-16_ohm_m2": 54.5, "spin_polarisation_of_current_percent": 42}, "ground_state": {"method": "r²SCAN", "program": "dft", "energy_above_hull_meV_per_atom": 86, "magnetic_order": "ferromagnetic", "kind_of_order_is_decided_in_this_method": false}, "notes_on_the_results": {"notes": ["The plasma frequency is 1.93 eV along b, 1.86 at 7° from [10−1] and 1.52 at 10° from [101], with a root mean square of 1.78.", "The resistivity times λ is 36.1 × 10⁻¹⁶ Ω m² along b, 39.0 at 9° from [10−1] and 54.5 at 7° from [101], with a harmonic mean of 41.8.", "The mean plasma frequency is 1.50 eV for the majority spin and 0.95 eV for the minority spin, which add in squares. In these sums the two spins have 0.37 and 0.18 states per eV and atom, with root-mean-square velocities of 2.60 and 2.39 × 10⁵ m/s. With one relaxation time, the current's spin polarisation is 42%, in favour of the majority spin.", "The remaining notes are on the crystal's structure and ground state.", "The magnetic order is undecided, since the lowest states are too close to rank with confidence."]}, "run_times": {"this_property": ["r²SCAN single point with band energies, 5 runs (8 atoms, 384 k-points, spin-polarised): from 44 s (bands at 98 k-points) to 2.1 min (bands at 320 k-points) on 16 vCPUs (Intel Xeon), summing to 5.9 min.", "BoltzTraP2, band interpolation and Boltzmann transport, 3 runs (8 atoms, 14 bands): from 4 s (98 irreducible k-points) to 5 s (670 irreducible k-points) on 4 vCPUs (Intel Xeon), summing to 13 s.", "Together these used 95 vCPU-minutes."]}}